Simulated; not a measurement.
{"material": "amorphous Al₅₀Hf₅₀ oxynitride with 50% N", "nominal_atomic_percent": {"Al": 20.83, "Hf": 20.83, "N": 29.17, "O": 29.17}, "how_its_cells_were_made": "The learned potential PET-MAD-S 1.6 cooled 6 melts of about 96 atoms (starting temperature 4100 to 4500 K) at 89 to 99 K/ps, with its pressure corrected to DFT's, to 45% of their starting temperature, and then to 300 K in a few ps. VASP, in r²SCAN+rVV10 without spin, then relaxed each glass's atoms and volume at 0 K. Springs kept the hot anions from pairing. So fast a quench leaves more disorder than a real glass has, and the composition may really crystallise or unmix.", "cells": 6, "density": {"method": "The volume that VASP's r²SCAN+rVV10 gave after the learned potential's quench.", "known_error": "It was 4% from the measured density (root mean square) in 45 oxide glasses and dense films.", "g_per_cm3": 6.93}, "thermal_conductivity": {"method": "Calculated by the harmonic theory of Allen and Feldman, in r²SCAN+rVV10 without spin, by our plane-wave PAW DFT code. That relaxed each cell's atoms again at its volume, to 0.003 eV/Å, and found its force constants by perturbation theory, at 500 eV and Γ. They were interpolated to 4×4×4 wavevectors, with the long-ranged forces of the Born charges. A mode's diffusivity sums its couplings to the others by the heat flux, and we gave that sum's delta function a Gaussian's standard deviation of 1.4 meV, which is four spacings of the lower half of the modes. The modes have Bose–Einstein statistics, and the structure is frozen at every temperature. Anharmonicity, the long free paths of sound waves, any electrons' heat and a film's interfaces are left out.", "known_error": "It usually reads low, and it failed its check on films. For about 55 bulk oxide glasses at room temperature, it gave a median 0.8 of the measured value, and 0.65 to 1.1 for eight in ten. About a quarter of those were measured as diffusivities, which we multiplied by our own heat capacities. For 19 oxide and nitride films the median was 0.8 too, but that range was 0.5 to 1.6, and it predicted the changes between one laboratory's films no better than assuming none. In–Zn and In–Ga–Zn oxides read 0.45 to 0.75, and no oxide of Hf or Zr could be checked. Other temperatures are nearly unchecked, and the cold values can be much lower still, as Si₃N₄'s was at 100 K.", "numerical_tests": "In tests on three to fourteen oxide cells each, other k-points, a higher cutoff or HSE06 moved the value at 300 K by under 2%. Twice the atoms moved Al₂O₃'s by 2%, and SiO₂'s by −1 ± 8%. VASP's force constants, with our own sum, agreed within 3% in two cells.", "at_300_k_w_per_m_k": 0.747, "its_standard_error_over_the_cells": 0.01, "by_cell_at_300_k_w_per_m_k": {"1": 0.758, "2": 0.739, "3": 0.801, "4": 0.711, "5": 0.766, "6": 0.705}, "thermal_diffusivity_at_300_k_mm2_per_s": 0.319, "by_temperature_w_per_m_k": {"100 K": 0.324, "150 K": 0.466, "200 K": 0.585, "250 K": 0.677, "300 K": 0.747, "400 K": 0.839, "500 K": 0.892, "600 K": 0.925}}, "minimum_thermal_conductivity": {"method": "Cahill and Pohl's formula, for comparison, with the speeds of sound from Voigt's averages of VASP's r²SCAN+rVV10 elastic constants. For those a learned potential proposed how the ions follow a strain.", "known_error": "For about 75 oxides and nitrides, the value at 300 K was a median 1.0 times the measured one, and 0.7 to 1.6 for eight in ten. Such cells' Young's moduli average about a fifth under the measured ones, so the speeds are probably a tenth low.", "longitudinal_and_transverse_speeds_km_per_s": [5.59, 3.02], "at_300_k_w_per_m_k": 1.1, "at_high_temperature_w_per_m_k": 1.2}, "thermodynamics": {"method": "Our harmonic sums over the same r²SCAN+rVV10 modes of our DFT code, at constant volume.", "known_error": "They weren't checked against measurements. They leave out anharmonicity, expansion, the glass transition and the configurational entropy.", "heat_capacity_j_per_g_k": {"100 K": 0.126, "150 K": 0.194, "200 K": 0.253, "250 K": 0.301, "300 K": 0.338, "400 K": 0.387, "500 K": 0.416, "600 K": 0.435}, "vibrational_entropy_at_300_k_j_per_k_and_mole_of_atoms": 17.1, "zero_point_energy_mev_per_atom": 79.3}, "vibrations": {"method": "Our sums over the same harmonic r²SCAN+rVV10 modes and Allen–Feldman diffusivities of our DFT code, with the cells pooled. A participation ratio is 1 where all atoms share a mode's energy equally.", "known_error": "They weren't checked against measurements. In four cells of various glasses, VASP's wavenumbers agreed within about 5 cm⁻¹ (root mean square). So small a cell describes the lowest band poorly, and overstates a localised mode's participation ratio.", "columns": ["per cent of the modes", "their mean diffusivity in mm²/s", "per cent of the conductivity at 300 K", "their mean participation ratio at Γ", "per cent of the infrared intensity at Γ, by the Born charges of every cell"], "by_wavenumber_per_cm": {"0 to 100": [7.6, 0.544, 18.4, 0.17, 0.7], "100 to 200": [15.5, 0.311, 20.7, 0.23, 3.2], "200 to 300": [12.6, 0.288, 14.5, 0.37, 7.7], "300 to 400": [12.8, 0.313, 14.3, 0.37, 12.1], "400 to 500": [12.8, 0.297, 11.8, 0.35, 17.8], "500 to 600": [11.9, 0.28, 8.7, 0.32, 21.6], "600 to 700": [10.2, 0.267, 5.8, 0.28, 18.6], "700 to 800": [8.9, 0.257, 3.9, 0.24, 10.4], "800 to 900": [6.0, 0.217, 1.7, 0.14, 6.2], "900 to 1000": [1.6, 0.082, 0.1, 0.04, 1.4], "1000 to 1100": [0.1, 0.057, 0.0, 0.02, 0.3]}}, "dielectric_response": {"method": "Perturbation theory in r²SCAN+rVV10 by our DFT code, on a shifted 2×2×2 mesh, with the ions' part from the harmonic modes at Γ. One soft mode can dominate that part in a cell, so these are medians over every cell.", "known_error": "These weren't themselves checked against measurements. In 356 oxide cells both constants were a median 2% above those of a method in VASP, whose static constant erred by about 25% against measured oxides. That one was 1.6 to 1.8 times too high for five of nine films with much La or Zr, and only 0.4 to 0.6 of the four highest measured constants, those of Nb₂O₅, SrTa₂O₆, LaLuO₃ and a bismuth borate.", "electronic_dielectric_constant": 4.78, "static_dielectric_constant": 16.0, "mean_born_charges_e": {"Al": 2.77, "Hf": 4.55, "N": -2.86, "O": -2.4}}, "run_times": ["r²SCAN+rVV10 relaxation, perturbation theory with a field and Allen–Feldman sums in our DFT code, 6 runs (96 atoms): 507 to 605 s each on 16 vCPUs (AMD EPYC, Intel Xeon)."]}